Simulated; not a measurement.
{"formula": "Tl2MgGeSe4", "space_group": "I-42m", "property": "effective masses", "method": {"name": "r²SCAN+rVV10 without spin–orbit coupling or phonons, as the bare bands' conductivity masses, averaged over each edge's carriers at 300 K", "program": "The DFT code and BoltzTraP2 26.3.1", "known_error": "Without spin–orbit coupling, masses in compounds of Tl, Pb, Bi, Po or At can be far off, and in our tests on two lead chalcogenides were about four times the measured ones or more."}, "notes": ["A carrier's mass is the harmonic mean over directions.", "The distance to the next band is the least at one k-point, among the states within 0.1 eV of the edge.", "Spin–orbit coupling on its heavy atoms can change the masses markedly.", "Coordinates of k are in the reciprocal axes of the conventional cell.", "The remaining notes are on the crystal's structure and ground state.", "Without spin–orbit coupling, a narrow gap in r²SCAN+rVV10 of a compound of Sb, Te, Hg or Tl can be too wide as well as too narrow.", "With spin–orbit coupling a gap in r²SCAN+rVV10 is usually too narrow, so it needn't be nearer the real one than the gap without."], "values": {"electron_mass_mₑ": 0.4, "electron_masses_by_direction_mₑ": {"in the ab plane": 0.42, "along c": 0.37}, "electron_density_of_states_mass_mₑ": 0.39, "effective_density_of_conduction_states_at_300_K_per_cm3": 6e+18, "conduction_bottom_at": "zone-boundary point k = (1, 0, 0)", "distance_to_the_next_conduction_band_eV": 1.22, "hole_mass_mₑ": 0.57, "hole_masses_by_direction_mₑ": {"in the ab plane": 0.39, "along c": 5.0}, "hole_density_of_states_mass_mₑ": 1.0, "effective_density_of_valence_states_at_300_K_per_cm3": 2.7e+19, "valence_top_at": "zone-boundary point k = (1, 0, 0)", "distance_to_the_next_valence_band_eV": 0.66}, "structure": {"cell": {"a": 8.029, "c": 6.583}, "sites": [["Tl", "4c", 0, 0.5, 0], ["Mg", "2a", 0, 0, 0], ["Ge", "2b", 0, 0, 0.5], ["Se", "8i", 0.1642, 0.1642, 0.2754]], "relaxed_in": "r²SCAN+rVV10", "starting_structure": "a calculated one, made by putting other elements into a structure from the Materials Project or the Crystallography Open Database and relaxing it with the learned potential PET-OMat"}, "ground_state": {"method": "r²SCAN+rVV10", "program": "dft", "energy_above_hull_meV_per_atom": 0, "magnetic_order": "none"}, "run_times": {"this_property": ["r²SCAN+rVV10 single point with band energies, 2 runs (8 atoms, 5×5×5 k-mesh): 10 s (bands at 36 k-points) and 18 s (bands at 75 k-points) on 4 vCPUs (AMD EPYC).", "r²SCAN+rVV10 single point with band energies, 4 runs (8 atoms, 5×5×5 k-mesh): from 8 s (bands at 109 k-points) to 15 s (bands at 320 k-points) on 16 vCPUs (AMD EPYC), summing to 46 s.", "BoltzTraP2, band interpolation and Boltzmann transport (8 atoms, 2 bands, 275 irreducible k-points): 8 s on 4 vCPUs (AMD EPYC).", "Together these used 15 vCPU-minutes."]}}